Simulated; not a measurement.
{"formula": "Na5(CN2)3", "space_group": "Im-3m", "property": "Bader charges", "method": {"name": "r²SCAN, with Bader's analysis of the density", "program": "our DFT code", "known_error": "In our tests on over 100 crystals, our DFT code's and VASP's mean charges of an element differed by 0.01 e in the median, and by about 0.3 e at most, in perchlorates, where our DFT code's match a calculation with all the electrons."}, "notes": ["A Bader charge is not an oxidation state: in a salt it's usually smaller, and in an alloy it also counts how the atoms share the space.", "Our own script averages the atoms' charges, and gives any maximum of the density on a bond between two like atoms of a non-metal or metalloid to those atoms.", "Electrons between the atoms, as in an electride, count as an atom's unless the density has a maximum there.", "The remaining notes are on the crystal's structure and ground state.", "Without a U, r²SCAN can turn an insulating salt or complex with moments into a metal."], "caution": "The crystal's structure or ground state is in some doubt; see the notes after the results.", "values": {"mean_charges_e": {"Na": 0.88, "C": 1.66, "N": -1.56}, "mean_basin_volumes_Å3": {"Na": 8.7, "C": 7.4, "N": 19.7}}, "structure": {"cell": {"a": 7.163}, "sites": [["Na", "2a", 0, 0, 0], ["Na", "8c", 0.25, 0.25, 0.25], ["C", "6b", 0, 0.5, 0.5], ["N", "12e", 0.3285, 0, 0]], "relaxed_in": "r²SCAN", "starting_structure": "a calculated one from the Materials Project"}, "ground_state": {"method": "r²SCAN", "program": "our DFT code", "energy_above_hull_meV_per_atom": 70, "magnetic_order": "ferromagnetic", "kind_of_order_is_decided_in_this_method": false}, "notes_on_the_results": {"notes": ["The remaining notes are on the crystal's structure and ground state.", "The magnetic order is undecided, since no order with opposed spins was tried. DFT often gives a metal weak moments that the real one lacks, so this one's may not be real."]}, "run_times": {"this_property": ["Our DFT code, r²SCAN single point with Bader charges (14 atoms, 8×8×8 k-mesh, spin-polarised): 30 s on 4 vCPUs (AMD EPYC)."]}}